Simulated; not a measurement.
{"formula": "Pb2ScTaO6", "space_group": "Fm-3m", "property": "effective masses", "method": {"name": "r²SCAN without spin–orbit coupling or phonons, as the bare bands' conductivity masses, averaged over each edge's carriers at 300 K", "program": "The DFT code and BoltzTraP2 26.3.1", "known_error": "Without spin–orbit coupling, masses in compounds of Tl, Pb, Bi, Po or At can be far off, and in our tests on two lead chalcogenides were about four times the measured ones or more."}, "notes": ["The distance to the next band is the least at one k-point, among the states within 0.1 eV of the edge.", "Spin–orbit coupling on its heavy atoms can change the masses markedly.", "The remaining notes are on the crystal's structure and ground state.", "A real form can lie above another if it is made at high pressure or temperature. DFT can also misrank two forms, as r²SCAN puts rutile above anatase, and hcp Co above bcc.", "In a wide-gap oxide of Ti, V, Nb, Ta, Mo or W, the gap in r²SCAN is typically 0 to 15% below the measured edge of absorption, by our tests.", "With spin–orbit coupling a gap in r²SCAN is usually too narrow, so it needn't be nearer the real one than the gap without."], "structure": {"cell": {"a": 8.132}, "sites": [["Pb", "8c", 0.25, 0.25, 0.25], ["Sc", "4a", 0, 0, 0], ["Ta", "4b", 0.5, 0.5, 0.5], ["O", "24e", 0.2563, 0, 0]], "relaxed_in": "r²SCAN", "starting_structure": "a calculated one from the Materials Project"}, "values": {"electron_mass_mₑ": 0.3, "electron_density_of_states_mass_mₑ": 0.64, "effective_density_of_conduction_states_at_300_K_per_cm3": 1.3e+19, "conduction_bottom_at": "X", "distance_to_the_next_conduction_band_eV": 0.76, "hole_mass_mₑ": 0.64, "hole_density_of_states_mass_mₑ": 1.4, "effective_density_of_valence_states_at_300_K_per_cm3": 4.3e+19, "valence_top_at": "X", "distance_to_the_next_valence_band_eV": 0.02}, "ground_state": {"method": "r²SCAN", "program": "dft", "energy_above_hull_meV_per_atom": 37, "magnetic_order": "none"}, "notes_on_the_results": {"notes": ["The remaining notes are on the crystal's structure and ground state.", "Another structure of this formula, one from our own calculations in space group R3, lies 25 meV per atom below the crystal."]}, "run_times": {"this_property": ["r²SCAN single point with band energies, 4 runs (10 atoms, 4×4×4 k-mesh): from 8 s (bands at 20 k-points) to 14 s (bands at 98 k-points) on 4 vCPUs (AMD EPYC), summing to 48 s.", "r²SCAN single point with band energies, 2 runs (10 atoms, 4×4×4 k-mesh, bands at 320 k-points): 6 to 9 s each on 16 vCPUs (AMD EPYC).", "BoltzTraP2, band interpolation and Boltzmann transport (10 atoms, 4 bands, 300 irreducible k-points): 14 s on 4 vCPUs (AMD EPYC).", "Together these used 8.1 vCPU-minutes."]}}